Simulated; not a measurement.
{"formula": "Ca3Pt7Zn2", "space_group": "R-3m", "property": "electric field gradients and quadrupole couplings", "method": {"name": "r²SCAN", "program": "dft", "known_error": "These runs use's own PAW data, which differ from the ground state's."}, "notes": ["The gradients are for atoms at rest. Vzz is the tensor's principal value of largest size. A coupling is the size of eQVzz/h, for the isotope's tabulated quadrupole moment Q (Stone, IAEA, INDC(NDS)-0833, 2021). A site's number counts its element's sites in the structure's order.", "Spin–orbit coupling is left out, which can move the gradients at and beside Pt. In our tests it moved some heavy elements' by next to nothing, and Bi's in Bi₂Se₃ by over half."], "caution": "Some of these results are doubtful; see the notes after them.", "values": {"sites": {"Ca1": {"Vzz_1e21_V_per_m2": 0.97, "asymmetry": 0.0, "isotope": "43Ca", "quadrupole_coupling_size_MHz": 0.961, "highest_NQR_line_MHz": 0.206}, "Ca2": {"Vzz_1e21_V_per_m2": 0.13, "asymmetry": 0.0, "isotope": "43Ca", "quadrupole_coupling_size_MHz": 0.13, "highest_NQR_line_MHz": 0.028}, "Pt1": {"Vzz_1e21_V_per_m2": -23.0, "asymmetry": 0.0, "Vzz_axis": "along c"}, "Pt2": {"Vzz_1e21_V_per_m2": -27.8, "asymmetry": 0.14, "Vzz_axis": "at 61° to its shortest bond (to Zn)"}, "Zn": {"Vzz_1e21_V_per_m2": -8.19, "asymmetry": 0.0, "isotope": "67Zn", "quadrupole_coupling_size_MHz": 24.2, "highest_NQR_line_MHz": 7.25}}}, "structure": {"cell": {"a": 5.463, "c": 25.269}, "sites": [["Ca", "3a", 0, 0, 0], ["Ca", "6c", 0, 0, 0.1407], ["Pt", "3b", 0, 0, 0.5], ["Pt", "18h", 0.1652, 0.8348, 0.2532], ["Zn", "6c", 0, 0, 0.3339]], "relaxed_in": "r²SCAN", "starting_structure": "a calculated one from the Alexandria database"}, "ground_state": {"method": "r²SCAN", "program": "dft", "energy_above_hull_meV_per_atom": 16, "magnetic_order": "none"}, "notes_on_the_results": {"notes": ["By Löwdin's projections in the DFT code, Pt1's d orbitals hold 9.06 electrons, and dxy + dx²−y² − (dxz + dyz)/2 − dz² is +0.15, with z along the axis of Vzz; Pt2's d orbitals hold 9.14 electrons, and dxy + dx²−y² − (dxz + dyz)/2 − dz² is +0.15, with z along the axis of Vzz. These counts move charge from anions to cations, so they compare only between sites with like neighbours, and to about 0.03 electron. A positive imbalance makes Vzz more positive, but uneven p orbitals, which aren't counted, often outweigh it.", "The gradient at Pt1 and Pt2 is what is left of large parts that cancel.", "At Ca1, Ca2 and Zn, a coarser mesh of k-points may change the gradient by up to a quarter, or by 0.04 × 10²¹ V/m² where it is small.", "We haven't compared a gradient at Pt1 and Pt2 with measurement, so the known error doesn't cover it."]}, "run_times": {"this_property": ["r²SCAN single point with electric field gradients (12 atoms, 864 k-points): 49 s on 4 vCPUs (Intel Xeon).", "r²SCAN single point with electric field gradients on a coarser k-mesh as a check (12 atoms, 500 k-points): 45 s on 4 vCPUs (Intel Xeon).", "r²SCAN single point (12 atoms, 500 k-points): 40 s on 4 vCPUs (AMD EPYC).", "Together these used 8.9 vCPU-minutes."]}}